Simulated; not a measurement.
{"formula": "MgInAlO4", "space_group": "P4_122", "property": "phonon spectrum", "method": {"name": "harmonic phonons by finite displacements in r²SCAN", "program": "The DFT code for the forces and phonopy 4.13 for the interpolation, with our own scripts for the force constants and sums", "known_error": "In our tests of r²SCAN on insulators without moments, the highest optical frequency at Γ, without any longitudinal shift, was typically 1.3% from the measured one (91 crystals) and the entropy at 298 K 1.2% (62), with nine in ten within about 6 and 4%, but one soft polar mode was 30% too low."}, "notes": ["The force constants are from frozen waves at 6 distinct wavevectors, on a superlattice that is at least 12 Å across.", "The LO–TO splitting is from Born charges and ε∞ found by perturbation theory with r²SCAN.", "The optical frequencies at Γ are without the shift of the longitudinal modes.", "The sums over the modes are given whether or not the crystal survives to each temperature, and leave out anharmonicity and thermal expansion.", "An instability between the calculated wavevectors could be missed, as could a weak one to a uniform strain.", "The Debye temperature is that of a Debye spectrum with the same mean frequency, and can lie far from the usual one, which rests on the sound waves.", "The dispersion's lines are in the reciprocal axes of the conventional cell, and run from Γ up to the wave that doubles the primitive cell. A point with * is interpolated, which is least sure for the lowest branches, and can make a real mode imaginary. At ζ = 0 the longitudinal modes have their shift for that direction.", "The remaining notes are on the crystal's structure and ground state.", "The gap in r²SCAN is typically 20 to 30% too narrow, by our tests."], "structure": {"cell": {"a": 6.01, "c": 8.382}, "sites": [["Mg", "4a", 0, 0.2541, 0], ["In", "4c", 0.2503, 0.2503, 0.375], ["Al", "4b", 0.5, 0.2535, 0], ["O", "8d", 0.039, 0.2668, 0.7528], ["O", "8d", 0.2671, 0.4764, 0.9782]], "relaxed_in": "r²SCAN", "starting_structure": "a calculated one from the Open Quantum Materials Database"}, "values": {"has_imaginary_modes": false, "highest_frequency_cm-1": 762, "optical_frequencies_at_gamma_cm-1": [120, 122, 127, 130, 148, 155, 155, 160, 160, 180, 189, 189, 208, 211, 239, 239, 242, 282, 283, 283, 295, 295, 308, 318, 325, 325, 335, 342, 345, 352, 358, 359, 359, 366, 383, 393, 393, 398, 400, 402, 421, 423, 423, 438, 442, 442, 450, 468, 472, 472, 482, 488, 488, 494, 497, 497, 507, 507, 525, 533, 553, 553, 555, 562, 577, 585, 593, 615, 615, 618, 619, 619, 631, 631, 646, 687, 687, 739, 747, 747, 750], "highest_longitudinal_frequency_at_gamma_cm-1": 762, "frequencies_at_zone_boundary_cm-1": {"X": [78, 82, 110, 122, 127, 128, 136, 140, 144, 145, 167, 170, 200, 204, 217, 229, 234, 239, 246, 246, 249, 274, 286, 304, 307, 319, 326, 329, 330, 341, 354, 356, 362, 370, 371, 374, 374, 376, 381, 388, 403, 406, 411, 419, 419, 425, 432, 434, 435, 436, 442, 452, 468, 482, 487, 493, 497, 504, 506, 523, 525, 533, 535, 536, 543, 561, 571, 576, 589, 591, 603, 613, 622, 630, 635, 640, 669, 672, 725, 738, 739, 741, 750, 757], "Z": [88, 88, 88, 88, 121, 121, 136, 136, 137, 137, 149, 149, 208, 208, 209, 209, 222, 222, 252, 252, 255, 255, 265, 265, 295, 295, 328, 328, 338, 338, 352, 352, 362, 362, 368, 368, 373, 373, 403, 403, 413, 413, 416, 416, 432, 432, 435, 435, 438, 438, 453, 453, 480, 480, 481, 481, 516, 516, 523, 523, 535, 535, 537, 537, 544, 544, 549, 549, 602, 602, 615, 615, 619, 619, 627, 627, 670, 670, 732, 732, 738, 738, 754, 754], "R": [96, 96, 104, 104, 112, 112, 115, 115, 146, 146, 186, 186, 198, 198, 205, 205, 226, 226, 284, 284, 293, 293, 302, 302, 307, 307, 312, 312, 327, 327, 352, 352, 360, 360, 368, 368, 382, 382, 388, 388, 396, 396, 411, 411, 425, 425, 432, 432, 444, 444, 450, 450, 457, 457, 501, 501, 505, 505, 518, 518, 524, 524, 527, 527, 542, 542, 572, 572, 594, 594, 610, 610, 622, 622, 635, 635, 679, 679, 727, 727, 749, 749, 755, 755], "M": [114, 117, 117, 119, 127, 128, 128, 130, 164, 166, 166, 168, 199, 206, 206, 212, 266, 286, 287, 287, 291, 291, 293, 302, 312, 317, 317, 323, 328, 328, 332, 346, 356, 356, 358, 362, 363, 376, 388, 388, 394, 394, 411, 420, 420, 434, 439, 441, 441, 446, 446, 454, 456, 469, 486, 486, 498, 498, 518, 518, 536, 547, 547, 550, 558, 573, 573, 583, 590, 600, 606, 606, 614, 614, 617, 638, 686, 691, 691, 694, 742, 748, 748, 756], "A": [119, 119, 122, 122, 126, 126, 129, 129, 162, 162, 167, 167, 222, 222, 225, 225, 238, 238, 263, 263, 290, 290, 298, 298, 318, 318, 324, 324, 350, 350, 356, 356, 362, 362, 363, 363, 364, 364, 386, 386, 397, 397, 400, 400, 423, 423, 433, 433, 451, 451, 458, 458, 465, 465, 467, 467, 500, 500, 510, 510, 543, 543, 549, 549, 565, 565, 574, 574, 594, 594, 601, 601, 615, 615, 636, 636, 687, 687, 706, 706, 741, 741, 754, 754]}, "dispersion_cm-1": {"(ζ, 0, 0)": {"ζ = 0": [0, 0, 0, 120, 122, 127, 130, 148, 155, 155, 160, 160, 180, 189, 201, 208, 211, 239, 239, 242, 282, 283, 283, 295, 296, 308, 318, 325, 325, 335, 342, 345, 352, 358, 359, 359, 366, 383, 393, 393, 398, 400, 402, 421, 423, 435, 438, 442, 450, 462, 468, 472, 475, 482, 488, 494, 497, 497, 506, 507, 525, 529, 533, 553, 555, 562, 577, 585, 592, 593, 615, 615, 618, 619, 624, 631, 646, 687, 687, 739, 747, 747, 750, 762], "ζ = 1/4*": [40, 65, 103, 110, 126, 129, 131, 143, 148, 149, 152, 170, 193, 196, 208, 215, 233, 237, 242, 257, 263, 269, 280, 286, 305, 314, 317, 333, 336, 344, 347, 350, 360, 362, 363, 367, 369, 376, 385, 390, 401, 401, 411, 420, 426, 427, 436, 440, 443, 445, 455, 464, 468, 475, 488, 494, 498, 500, 512, 516, 525, 532, 533, 542, 550, 566, 566, 582, 589, 592, 609, 613, 618, 629, 631, 644, 647, 682, 703, 739, 745, 748, 749, 759], "ζ = 1/2": [78, 82, 110, 122, 127, 128, 136, 140, 144, 145, 167, 170, 200, 204, 217, 229, 234, 239, 246, 246, 249, 274, 286, 304, 307, 319, 326, 329, 330, 341, 354, 356, 362, 370, 371, 374, 374, 376, 381, 388, 403, 406, 411, 419, 419, 425, 432, 434, 435, 436, 442, 452, 468, 482, 487, 493, 497, 504, 506, 523, 525, 533, 535, 536, 543, 561, 571, 576, 589, 591, 603, 613, 622, 630, 635, 640, 669, 672, 725, 738, 739, 741, 750, 757]}, "(ζ, ζ, 0)": {"ζ = 0": [0, 0, 0, 120, 122, 127, 130, 148, 155, 155, 160, 160, 180, 189, 201, 208, 211, 239, 239, 242, 282, 283, 283, 295, 296, 308, 318, 325, 325, 335, 342, 345, 352, 358, 359, 359, 366, 383, 393, 393, 398, 400, 402, 421, 423, 435, 438, 442, 450, 462, 468, 472, 475, 482, 488, 494, 497, 497, 506, 507, 525, 529, 533, 553, 555, 562, 577, 585, 592, 593, 615, 615, 618, 619, 624, 631, 646, 687, 687, 739, 747, 747, 750, 762], "ζ = 1/4*": [86, 87, 121, 124, 125, 126, 127, 129, 136, 155, 162, 163, 201, 205, 223, 225, 229, 246, 247, 253, 259, 260, 297, 304, 308, 315, 317, 323, 340, 340, 345, 360, 360, 361, 364, 369, 371, 380, 383, 384, 398, 413, 413, 413, 426, 428, 432, 435, 442, 448, 459, 462, 464, 468, 472, 491, 499, 502, 518, 525, 527, 531, 537, 550, 551, 562, 563, 586, 586, 591, 611, 614, 618, 621, 635, 639, 658, 693, 694, 735, 740, 746, 747, 756], "ζ = 1/2": [114, 117, 117, 119, 127, 128, 128, 130, 164, 166, 166, 168, 199, 206, 206, 212, 266, 286, 287, 287, 291, 291, 293, 302, 312, 317, 317, 323, 328, 328, 332, 346, 356, 356, 358, 362, 363, 376, 388, 388, 394, 394, 411, 420, 420, 434, 439, 441, 441, 446, 446, 454, 456, 469, 486, 486, 498, 498, 518, 518, 536, 547, 547, 550, 558, 573, 573, 583, 590, 600, 606, 606, 614, 614, 617, 638, 686, 691, 691, 694, 742, 748, 748, 756]}, "(0, 0, ζ)": {"ζ = 0": [0, 0, 0, 120, 122, 127, 130, 148, 155, 155, 160, 160, 189, 189, 195, 208, 211, 239, 239, 242, 283, 283, 283, 295, 295, 308, 318, 325, 325, 335, 345, 348, 352, 358, 359, 359, 366, 383, 393, 393, 398, 400, 404, 423, 423, 438, 441, 442, 442, 450, 472, 472, 482, 488, 488, 491, 497, 497, 507, 507, 525, 533, 536, 553, 553, 555, 562, 577, 585, 611, 615, 615, 619, 619, 631, 631, 646, 687, 687, 739, 747, 747, 750, 756], "ζ = 1/4*": [47, 47, 64, 116, 118, 125, 127, 147, 148, 149, 154, 154, 197, 197, 202, 209, 212, 240, 241, 246, 258, 275, 275, 288, 292, 305, 308, 324, 340, 347, 350, 353, 353, 355, 357, 364, 384, 384, 389, 391, 399, 403, 416, 424, 428, 433, 436, 438, 441, 447, 458, 468, 478, 480, 482, 488, 502, 510, 517, 523, 525, 530, 538, 547, 549, 550, 554, 563, 593, 613, 616, 616, 618, 619, 620, 634, 655, 679, 708, 738, 741, 747, 752, 754], "ζ = 1/2": [88, 88, 88, 88, 121, 121, 136, 136, 137, 137, 149, 149, 208, 208, 209, 209, 222, 222, 252, 252, 255, 255, 265, 265, 295, 295, 328, 328, 338, 338, 352, 352, 362, 362, 368, 368, 373, 373, 403, 403, 413, 413, 416, 416, 432, 432, 435, 435, 438, 438, 453, 453, 480, 480, 481, 481, 516, 516, 523, 523, 535, 535, 537, 537, 544, 544, 549, 549, 602, 602, 615, 615, 619, 619, 627, 627, 670, 670, 732, 732, 738, 738, 754, 754]}}, "density_of_states": {"bin_width_cm-1": 40, "percent_of_modes": [0, 1, 4, 8, 3, 6, 5, 6, 7, 10, 9, 8, 6, 7, 5, 7, 2, 2, 6, 0]}, "mean_frequency_cm-1": 408, "mean_frequency_by_element_cm-1": {"Mg": 347, "In": 178, "Al": 411, "O": 481}, "debye_temperature_of_the_mean_frequency_K": 783, "widest_gap_cm-1": 0, "zero_point_energy_meV_per_atom": 75.9, "vibrational_free_energy_meV_per_atom": {"50 K": 76, "100 K": 75, "200 K": 69, "298 K": 57, "600 K": -16, "1000 K": -166}, "vibrational_entropy_J_per_K_mol_atoms": {"50 K": 0.6, "100 K": 2.8, "200 K": 9.0, "298 K": 15.3, "600 K": 29.8, "1000 K": 41.8}, "isochoric_heat_capacity_J_per_K_mol_atoms": {"50 K": 1.5, "100 K": 5.4, "200 K": 13.2, "298 K": 17.9, "600 K": 22.8, "1000 K": 24.1}, "isochoric_specific_heat_at_298_K_J_per_g_K": 0.545, "mean_on_site_force_constant_N_per_m": {"Mg": 190, "In": 315, "Al": 299, "O": 242}, "rms_displacement_along_one_axis_at_298_K_Å": {"Mg": 0.069, "In": 0.063, "Al": 0.062, "O": 0.07}, "rms_displacement_along_one_axis_at_0_K_Å": {"Mg": 0.048, "In": 0.032, "Al": 0.043, "O": 0.051}, "rms_displacement_by_axis_at_298_K_Å": {"Mg": {"c": 0.071, "perpendicular to c": 0.069}, "In": {"c": 0.065, "perpendicular to c": 0.062}, "Al": {"c": 0.062, "perpendicular to c": 0.062}, "O": {"c": 0.071, "perpendicular to c": 0.069}}}, "ground_state": {"method": "r²SCAN", "program": "dft", "energy_above_hull_meV_per_atom": 26, "magnetic_order": "none"}, "notes_on_the_results": {"notes": ["The zone's boundary is listed only where a wave doubles the cell. The softest mode there has 62% of its kinetic energy on In, 22% on O and 12% on Al, and moves the atoms mostly perpendicular to c.", "The spectrum has no gap wider than 6 cm⁻¹."]}, "run_times": {"this_property": ["r²SCAN single point (28 atoms, 64 k-points): 21 s on 4 vCPUs (AMD EPYC).", "r²SCAN single point, 100 runs: from 13 s (28 atoms, 64 k-points) to 44 s (56 atoms, 32 k-points) on 16 vCPUs (AMD EPYC), summing to 38 min.", "r²SCAN DFPT permittivity and Born charges with their ground state (28 atoms, 36 k-points, further k-points of its own for the field's response): 23 s on 16 vCPUs (AMD EPYC).", "phonopy, phonon spectrum and thermal properties from given force constants (28 atoms): 7 s on 4 vCPUs (Intel Xeon).", "phonopy, phonon density of states from given force constants (28 atoms): 3 s on 4 vCPUs (Intel Xeon).", "phonopy, phonon dispersion from given force constants (28 atoms): 2 s on 4 vCPUs (Intel Xeon).", "Together these used 10 vCPU-hours."]}}